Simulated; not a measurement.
{"formula": "Cs2InSn2Br7", "space_group": "I4/mmm", "property": "electric field gradients and quadrupole couplings", "method": {"name": "r²SCAN+rVV10", "program": "dft", "known_error": "In our tests on 74 crystals, 83 quadrupole couplings of various elements lay typically 10% from the measured ones, and within 25% four times in five, though small ones can be far off."}, "notes": ["The gradients are for atoms at rest. Vzz is the tensor's principal value of largest size. A coupling is the size of eQVzz/h, for the isotope's tabulated quadrupole moment Q (Stone, IAEA, INDC(NDS)-0833, 2021). A site's number counts its element's sites in the structure's order.", "Spin–orbit coupling is left out, which can move the gradients at and beside In and Sn. In our tests it moved some heavy elements' by next to nothing, and Bi's in Bi₂Se₃ by over half.", "The remaining notes are on the crystal's structure and ground state.", "The gap of a halide in r²SCAN+rVV10 is typically 25 to 35% too narrow, by our tests.", "With spin–orbit coupling a gap in r²SCAN+rVV10 is usually too narrow, so it needn't be nearer the real one than the gap without."], "values": {"sites": {"Cs": {"Vzz_1e21_V_per_m2": -3.13, "asymmetry": 0.0, "isotope": "133Cs", "quadrupole_coupling_size_MHz": 0.26, "highest_NQR_line_MHz": 0.056}, "In": {"Vzz_1e21_V_per_m2": 0.046, "asymmetry": 0.0, "isotope": "115In", "quadrupole_coupling_size_MHz": 0.861, "highest_NQR_line_MHz": 0.144}, "Sn": {"Vzz_1e21_V_per_m2": -0.61, "asymmetry": 0.0}, "Br1": {"Vzz_1e21_V_per_m2": 20.8, "asymmetry": 0.0, "Vzz_axis": "along c (towards a neighbouring Sn)", "isotope": "79Br", "quadrupole_coupling_size_MHz": 155, "highest_NQR_line_MHz": 77.6}, "Br2": {"Vzz_1e21_V_per_m2": 11.2, "asymmetry": 0.0, "Vzz_axis": "along c (towards a neighbouring Sn)", "isotope": "79Br", "quadrupole_coupling_size_MHz": 83.8, "highest_NQR_line_MHz": 41.9}, "Br3": {"Vzz_1e21_V_per_m2": 20.2, "asymmetry": 0.12, "Vzz_axis": "at right angles to c (towards a neighbouring Sn)", "isotope": "79Br", "quadrupole_coupling_size_MHz": 151, "highest_NQR_line_MHz": 75.5}}}, "structure": {"cell": {"a": 5.728, "c": 28.979}, "sites": [["Cs", "4e", 0, 0, 0.1777], ["In", "2a", 0, 0, 0], ["Sn", "4e", 0, 0, 0.4005], ["Br", "2b", 0, 0, 0.5], ["Br", "4e", 0, 0, 0.2998], ["Br", "8g", 0, 0.5, 0.091]], "relaxed_in": "r²SCAN+rVV10", "starting_structure": "a calculated one from the Alexandria database"}, "ground_state": {"method": "r²SCAN+rVV10", "program": "dft", "energy_above_hull_meV_per_atom": 108, "magnetic_order": "none"}, "notes_on_the_results": {"notes": ["By Löwdin's projections, Br1's p orbital along the axis of Vzz holds 1.64 electrons, and the two across it 1.89 each on average; Br2's p orbital along the axis of Vzz holds 1.71 electrons, and the two across it 1.87 each on average; Br3's p orbital along the axis of Vzz holds 1.63 electrons, and the two across it 1.87 each on average. These counts move charge from anions to cations, so they compare only between sites with like neighbours, and to about 0.03 electron. In our tests such counts followed large changes of a gradient, but not always those of about 10%."]}, "run_times": {"this_property": ["r²SCAN+rVV10 single point with electric field gradients (12 atoms, 100 k-points): 26 s on 4 vCPUs (Intel Xeon).", "r²SCAN+rVV10 single point (12 atoms, 100 k-points): 48 s on 4 vCPUs (Intel Xeon).", "Together these used 4.9 vCPU-minutes."]}}